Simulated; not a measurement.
{"formula": "HgCrIO6", "space_group": "P312", "property": "Bader charges", "method": {"name": "r²SCAN, with Bader's analysis of the density", "program": "our DFT code", "known_error": "In our tests on over 100 crystals, our DFT code's and VASP's mean charges of an element differed by 0.01 e in the median, and by about 0.3 e at most, in perchlorates, where our DFT code's match a calculation with all the electrons."}, "notes": ["A Bader charge is not an oxidation state: in a salt it's usually smaller, and in an alloy it also counts how the atoms share the space.", "Our own script averages the atoms' charges, and gives any maximum of the density on a bond between two like atoms of a non-metal or metalloid to those atoms.", "The values leave out spin–orbit coupling.", "The remaining notes are on the crystal's structure and ground state.", "r²SCAN can choose the wrong magnetic order, or give one to a crystal that really has none."], "caution": "The crystal's structure or ground state is in some doubt; see the notes after the results.", "values": {"mean_charges_e": {"Hg": 1.27, "Cr": 1.89, "I": 3.54, "O": -1.12}, "mean_basin_volumes_Å3": {"Hg": 18.1, "Cr": 7.7, "I": 8.8, "O": 13.1}}, "structure": {"cell": {"a": 5.136, "c": 4.945}, "sites": [["Hg", "1a", 0, 0, 0], ["Cr", "1d", "1/3", "2/3", 0.5], ["I", "1f", "2/3", "1/3", 0.5], ["O", "6l", 0.3771, 0.0106, 0.7132]], "relaxed_in": "r²SCAN", "starting_structure": "a calculated one from the Alexandria database"}, "ground_state": {"method": "r²SCAN", "program": "our DFT code", "energy_above_hull_meV_per_atom": 46, "magnetic_order": "antiferromagnetic"}, "notes_on_the_results": {"notes": ["The remaining notes are on the crystal's structure and ground state.", "A non-collinear magnetic order, of which none was calculated, is likely to be lower.", "Without a U, the gap in r²SCAN of a compound with moments on an open d shell can be several times too narrow."]}, "run_times": {"this_property": ["Our DFT code, r²SCAN single point with Bader charges (18 atoms, 256 k-points, spin-polarised): 58 s on 16 vCPUs (Intel Xeon)."]}}